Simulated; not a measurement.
{"formula": "CeSc2I6", "space_group": "C2/m", "property": "electric field gradients and quadrupole couplings", "method": {"name": "r²SCAN+rVV10", "program": "dft", "known_error": "In our tests on 74 crystals, none a known magnet or with a U, 83 quadrupole couplings lay typically 10% from the measured ones, but small ones can be far off, and in four salts with nearly degenerate d orbitals Fe's Mössbauer splittings were mostly 1.6 to 3 times too large."}, "notes": ["The gradients are for atoms at rest. Vzz is the tensor's principal value of largest size. A coupling is the size of eQVzz/h, for the isotope's tabulated quadrupole moment Q (Stone, IAEA, INDC(NDS)-0833, 2021). A site's number counts its element's sites in the structure's order.", "Spin–orbit coupling is left out, which can move the gradients at and beside Ce and I. In our tests it moved some heavy elements' by next to nothing, and Bi's in Bi₂Se₃ by over half.", "The gradients are those of the magnetic state, whose order, uneven filling of the orbitals or slight distortion can give a site a gradient or an asymmetry that the structure's symmetry forbids. Where it makes a site's atoms differ, the largest is given. An NQR line leaves out the hyperfine field of that order, which would split it.", "The remaining notes are on the crystal's structure and ground state.", "r²SCAN leaves the 4f electron of trivalent Ce at the Fermi level, which can make an insulator a metal. A partly filled 4f shell has several states in r²SCAN, and a calculation can end in one that is up to 0.1 eV per atom above the lowest.", "Beside the open 4f shell of trivalent Ce, Eu or Yb, the gap in r²SCAN+rVV10 usually opens at the 4f levels, and was 4 to 8 times too narrow in our tests on five oxides.", "r²SCAN+rVV10 can choose the wrong magnetic order, or give one to a crystal that really has none."], "caution": "Some of these results are doubtful; see the notes after them.", "values": {"sites": {"Ce": {"Vzz_1e21_V_per_m2": null}, "Sc": {"Vzz_1e21_V_per_m2": 1.34, "asymmetry": 0.49, "isotope": "45Sc", "quadrupole_coupling_size_MHz": 7.15, "highest_NQR_line_MHz": 1.49}, "I1": {"Vzz_1e21_V_per_m2": -9.79, "asymmetry": 0.4, "Vzz_axis": "at 78° to its shortest bond (to Sc)", "isotope": "127I", "quadrupole_coupling_size_MHz": 163, "highest_NQR_line_MHz": 47.4}, "I2": {"Vzz_1e21_V_per_m2": 6.86, "asymmetry": 0.88, "Vzz_axis": "at 48° to its shortest bond (to Sc)", "isotope": "127I", "quadrupole_coupling_size_MHz": 114, "highest_NQR_line_MHz": 30.8}, "I3": {"Vzz_1e21_V_per_m2": 9.49, "asymmetry": 0.29, "Vzz_axis": "at 18° to its shortest bond (to Sc)", "isotope": "127I", "quadrupole_coupling_size_MHz": 158, "highest_NQR_line_MHz": 46.6}}}, "structure": {"cell": {"a": 15.108, "b": 4.085, "c": 11.893, "beta": 119.02}, "sites": [["Ce", "2a", 0, 0, 0], ["Sc", "4i", 0.3484, 0, 0.6926], ["I", "4i", -0.002, 0, 0.2689], ["I", "4i", 0.3163, 0, 0.4165], ["I", "4i", 0.3147, 0, 0.9131]], "relaxed_in": "r²SCAN+rVV10", "starting_structure": "a calculated one from the Alexandria database"}, "ground_state": {"method": "r²SCAN+rVV10", "program": "dft", "energy_above_hull_meV_per_atom": 35, "magnetic_order": "antiferromagnetic"}, "notes_on_the_results": {"notes": ["In 10²¹ V/m², Vzz comes out as +9.67 (asymmetry 0.40) at Ce. That isn't given as a value, since the f shell may be partly filled, and this calculation can't be relied on for which of its orbitals are filled.", "By Löwdin's projections, I1's p orbital along the axis of Vzz holds 1.78 electrons, and the two across it 1.75 each on average; I2's p orbital along the axis of Vzz holds 1.76 electrons, and the two across it 1.80 each on average; I3's p orbital along the axis of Vzz holds 1.72 electrons, and the two across it 1.76 each on average. These counts move charge from anions to cations, so they compare only between sites with like neighbours, and to about 0.03 electron. In our tests an imbalance of under 0.2 electron followed the gradient poorly.", "Where the asymmetry is near 1, Vzz's sign and axis say little.", "The remaining notes are on the crystal's structure and ground state.", "The ground state's band edges weren't searched for again with spin–orbit coupling, so its gap with that may be too wide."]}, "run_times": {"this_property": ["r²SCAN+rVV10 single point with electric field gradients (18 atoms, 144 k-points, spin-polarised): 4.6 min on 16 vCPUs (Intel Xeon).", "r²SCAN+rVV10 single point (18 atoms, 144 k-points, spin-polarised): 6.6 min on 16 vCPUs (Intel Xeon).", "Together these used 3.0 vCPU-hours."]}}